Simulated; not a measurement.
{"material": "amorphous Hf₅₉Zr₂₁Y₂₀ oxide", "family": "amorphous high-κ oxides", "design": {"base": "Hf", "second": "Zr", "second_percent": 21, "third": "Y", "third_percent": 20, "fourth": null, "fourth_percent": 0, "nitrogen": 0}, "nominal_atomic_percent": {"Hf": 20.34, "O": 65.52, "Y": 6.9, "Zr": 7.24}, "method": "The learned potential PET-MAD-S 1.6 cooled 6 melts of about 100 atoms (starting temperature 4200 to 4400 K) at 93 to 290 K/ps, with its pressure corrected to DFT's, to 45% of their starting temperature, and then to 300 K in a few ps. r²SCAN+rVV10 then relaxed each glass's atoms and volume at 0 K. Springs kept the hot anions from pairing. So fast a quench leaves more disorder than a real glass has, and the composition may really crystallise or unmix. VASP then calculated the cells in r²SCAN+rVV10 at one k-point, without spin. A cell counts as relaxed if no force is over 0.15 eV/Å. A learned potential proposes how the ions follow a strain or a field, and directions in which it slides are pinned. That can leave one cell's modulus a fifth too high. The moduli are Voigt's averages, an upper bound. Neighbours are counted within 1.32 times the cation's usual distance to its three nearest anions, and their means are over the cations. The mean bond length averages each kind of bond's median. The formation energy is from the elements' crystals and molecules, whose runs had their own cutoff and k-meshes, with no correction. The electrons' responses are plain r²SCAN's. The spectrum is of independent electrons on a finer mesh, with the empty bands raised by HSE06's shift. Tauc's line is fitted where α is 30,000 to 200,000 per cm, and no gap is given where it ends well below the cells' lowest transitions. The index is at 633 nm, from ε∞ in a finite field, with that spectrum's dispersion.", "check_against_measurements": {"summary": "Against measurements on dense films and bulk glasses of oxides and oxynitrides, this method's mean error, and its root-mean-square error in a change, were: density 1% low and 5% (45 cases); Young's modulus 18% low and 21% (29 cases); index 1% high and 3% (34 cases); dielectric constant κ 3% low and 37% (76 cases); Tauc gap 13% low and 23% (31 cases, and 1 with no value). Over amorphous materials of all sorts, they were 1% high and 2% for 50 bond lengths, and 1% high and 13% for 53 coordination numbers. No formation energy or thermal conductivity was compared.", "properties": {"density": {"bar": "met", "least_change_taken_as_resolved": "12%"}, "Young's modulus": {"bar": "missed, with an error in a change of 21% (23% among films), against a bar of 11% and 64% for predicting no change", "least_change_taken_as_resolved": "26%"}, "refractive index": {"bar": "missed, with an error in a change of 4.1% among films, against a bar of 3.5% and 19% for predicting no change", "least_change_taken_as_resolved": "7%"}, "dielectric constant κ": {"bar": "missed, with an error in a change of 37% (45% among films), against a bar of 15% and 90% for predicting no change", "least_change_taken_as_resolved": "57%"}, "Tauc gap": {"bar": "missed, with an error in a change of 23%, against a bar of 9% and 39% for predicting no change", "least_change_taken_as_resolved": "26%"}, "mean bond length": {"bar": "missed, with an error in a change of 2.7% among films, against a bar of 2% and 22% for predicting no change", "least_change_taken_as_resolved": "4%"}, "mean coordination number": {"bar": "missed, with an error in a change of 13% (15% among films), against a bar of 10% and 69% for predicting no change", "least_change_taken_as_resolved": "17%"}}}, "density_g_per_cm3": {"mean": 7.821, "standard_error": 0.108, "cells": 6}, "youngs_modulus_gpa": {"mean": 142.652, "standard_error": 8.027, "cells": 6}, "refractive_index": {"mean": 2.093, "standard_error": 0.017, "cells": 4}, "static_dielectric_constant": {"mean": 19.524, "standard_error": 0.569, "cells": 4}, "tauc_gap_ev": {"mean": 5.337, "standard_error": 0.048, "cells": 4}, "mean_coordination": {"mean": 6.529, "standard_error": 0.09, "cells": 6}, "mean_bond_length_angstrom": {"mean": 2.159, "standard_error": 0.005, "cells": 6}, "formation_energy_ev_per_atom": {"mean": -3.757, "standard_error": 0.006, "cells": 6}, "reuss_lower_bound_on_youngs_modulus_gpa": 117.037, "neighbours": {"Hf": {"O": {"number": 6.355, "median_distance_angstrom": 2.105}}, "O": {"Hf": {"number": 1.967, "median_distance_angstrom": 2.105}, "Y": {"number": 0.752, "median_distance_angstrom": 2.325}, "Zr": {"number": 0.721, "median_distance_angstrom": 2.133}}, "Y": {"O": {"number": 7.0, "median_distance_angstrom": 2.325}}, "Zr": {"O": {"number": 6.558, "median_distance_angstrom": 2.133}}}, "spectrum": {"note": "Near and below the gap it includes the defect states that so fast a quench leaves.", "photon_energy_ev": [4.3, 4.8, 5.3, 5.8, 6.3, 6.8, 7.3, 7.8, 8.3], "epsilon_2": [0.0, 0.0, 0.034, 0.301, 1.129, 2.414, 3.843, 4.951, 5.495]}, "notes_on_the_results": {"remarks": ["3 of the 6 melts showed Bragg peaks at first, and ended amorphous only when cooled again, faster.", "HSE06's highest filled and lowest empty levels at Γ, which may be a defect's, lie 5.05, 5.10, 5.20, 5.41 eV apart in the cells. It puts the six levels on each side of the gap 1.12 eV further apart, on average, than r²SCAN does.", "Tauc's line is fitted to the cells' mean r²SCAN spectrum of independent electrons, raised by that much, where α is 30,000 to 200,000 cm⁻¹. α first reaches 10,000 cm⁻¹ at 5.50 eV and 100,000 cm⁻¹ at 6.20 eV.", "The cells' own indices are 2.125, 2.048, 2.088, 2.110, and those cells' mean density is 7.812 g/cm³."]}, "run_times": ["melt and quench on the learned potential PET-MAD-S 1.6 (with VASP's single points, to correct its pressure), 6 runs (96 to 104 atoms): 6,639 to 10,808 s each on 4 vCPUs (AMD EPYC).", "r²SCAN+rVV10 relaxation in VASP, 6 runs (96 to 104 atoms): 449 to 861 s each on 16 vCPUs (AMD EPYC).", "r²SCAN response to a field in VASP, 4 runs (96 to 104 atoms): 1,486 to 2,405 s each on 16 vCPUs (AMD EPYC).", "r²SCAN+rVV10 force constants in VASP, 4 runs (96 to 104 atoms): 813 to 1,721 s each on 16 vCPUs (AMD EPYC).", "r²SCAN+rVV10 elastic constants in VASP, 6 runs (96 to 104 atoms): 958 to 1,229 s each on 16 vCPUs (AMD EPYC).", "HSE06 levels in VASP, 4 runs (96 to 104 atoms): 219 to 422 s each on 16 vCPUs (AMD EPYC, Intel Xeon).", "r²SCAN optical spectrum in VASP, 4 runs (96 to 104 atoms): 571 to 1,745 s each on 16 vCPUs (AMD EPYC, Intel Xeon)."]}